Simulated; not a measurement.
{"formula": "Ti2CrCu", "space_group": "P4/mmm", "property": "optical response and colour of a metal", "method": {"name": "r²SCAN", "program": "dft", "known_error": "In our tests on 21 metals, its reflectance near 633 nm missed the measured one by 4 percentage points in the median, but by 19 to 28 in copper, TiN and AuAl₂, and in an earlier test by 38 in VN."}, "notes": ["The spectrum is that of independent particles, without local fields or spin–orbit coupling. The free electrons' damping isn't calculated, but taken as 0.1 eV. The transitions between bands are smeared by 0.1 eV, and their lifetimes, which would smooth peaks and dips, are left out.", "A reflectance is a flat surface's at normal incidence, and the colour is that of its mirror reflection in daylight. They and ε are means over polarisations. The film is free-standing and has that mean ε, and the sunlight is AM1.5G. The sphere is far smaller than the wavelength, and a value for a range is a mean over photon energy. The dip is the lowest clear local minimum from 390 to 750 nm, and its place is only rough.", "r²SCAN puts the filled d bands of Cu too high, so any transitions from them begin too low, in a true metal by some tenths of an eV. These are the figures of the magnetic order that is given, and can change much with that order. The plasma energy and colour can be far off if the moments are false.", "The lowest plasmon is taken as the first energy at which ε₁ rises through zero with an ε₂ under 2, or under 5 if that zero is sharp. The strongest peak of energy loss can lie far higher. Over 8 eV ε₁ often grazes zero, so the plasmon can be many eV wide, and another zero could have counted. Its energy hasn't been tested against measurement.", "The remaining notes are on the crystal's structure and ground state.", "r²SCAN puts the magnetic metals Cr, Fe and Co too low in energy beside many of their compounds, so one that has been made can seem unstable, most of all where that element is among its competing phases.", "r²SCAN can give a metal moments that are too large, or that the real one lacks, and can choose the wrong order."], "structure": {"cell": {"a": 3.037, "c": 6.281}, "sites": [["Ti", "2g", 0, 0, 0.247], ["Cr", "1c", 0.5, 0.5, 0], ["Cu", "1d", 0.5, 0.5, 0.5]], "relaxed_in": "r²SCAN", "starting_structure": "a calculated one from the Alexandria database"}, "values": {"unscreened_plasma_energy_of_free_electrons_eV": 4.4, "polarisation_of_plasmon_and_onset": "none, as they are those of the mean ε", "lowest_plasmon_eV": 15.13, "interband_onset_eV": null, "reflectance_percent": {"450 nm": 48, "550 nm": 51, "633 nm": 53, "650 nm": 53}, "permittivity_at_633_nm": {"ε1": 4.9, "ε2": 23}, "dip_in_reflectance": {"wavelength_nm": 500, "reflectance_percent": 48}, "interband_ε2": {"0.5 eV": 44, "0.75 eV": 24, "1 eV": 17, "1.25 eV": 19, "1.5 eV": 21, "2 eV": 22, "3 eV": 20, "5 eV": 10}, "colour_CIELAB": {"L*": 77, "a*": 1, "b*": 3, "C*": 3}, "sunlight_absorbed_by_an_opaque_piece_percent": 46, "daylight_through_a_10_nm_film_percent": 23, "width_of_hyperbolic_range_eV": 0.0, "absorption_of_a_small_sphere_in_water_um2_per_um3": {"400 to 700 nm": 12, "700 to 1350 nm": 5.8}, "mean_interband_ε2_from_800_to_2500_nm": 23}, "ground_state": {"method": "r²SCAN", "program": "dft", "energy_above_hull_meV_per_atom": 73, "magnetic_order": "ferromagnetic"}, "notes_on_the_results": {"notes": ["The mean ε₁ first rises through zero at 1.06 eV, but with an ε₂ of 19 that is too damped to count as a plasmon. The lowest zero that is sharp, or has little loss, is the plasmon at 15.13 eV.", "Up to 8 eV, the mean ε₂ of the transitions between bands has local peaks of 23 at 1.9 eV and 22 at 3.2 eV. It is already over 1 at 0.3 eV, the lowest energy that is looked at, so no onset is given. A clear window, in which it stays under 1 just above the plasmon, is looked for only where the plasmon lies under 5 eV.", "At 633 nm, depending on the polarisation, it reflects 55% across c and 50% along c, a contrast of 5 points.", "The absorption of a small sphere of it in water has no strong, clear peak between 0.5 and 5 eV, but rises to 52 μm² per μm³ by 5 eV. The sphere's plasmon needs ε₁ near −3.5 and a small ε₂.", "From 1.03 eV to 1.17 eV, ε₁ is negative for one polarisation and positive for another. But to count as hyperbolic it has to be larger in size than ε₂ in both, and no such range is 0.05 eV wide. Within that stretch it comes nearest at 1.08 eV, where ε is 2.9 + 18i across c and −3.2 + 20i along c."]}, "run_times": {"this_property": ["r²SCAN single point with independent-particle optics (4 atoms, 3,584 k-points, 1,792-point k-mesh for the optics, 64 bands, k·p interpolation between the k-points, spin-polarised): 98 s on 4 vCPUs (AMD EPYC)."]}}